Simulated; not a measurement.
{"formula": "C11H15ClN4", "space_group": "P2_1", "property": "band gap", "method": {"name": "HSE06, without phonons or spin–orbit coupling, but for the values that name the coupling", "program": "dft", "known_error": "In our tests on crystals of molecules or rare-gas atoms, HSE06's gap was 2 to 4.6 eV narrower than our G₀W₀'s and 3.8 narrower than one measured band gap, though 0.3 above one edge of absorption."}, "notes": ["Coordinates of k are in the reciprocal axes of the conventional cell."], "values": {"band_gap_eV": 5.42, "gap_type": "direct", "valence_top_at": "zone-boundary point k = (0.5, 0, 0)", "conduction_bottom_at": "zone-boundary point k = (0.5, 0, 0)", "least_direct_gap_eV": 5.42, "band_gap_with_spin_orbit_eV": 5.4}, "structure": {"cell": {"a": 5.146, "b": 11.318, "c": 10.232, "beta": 98.73}, "sites": [["C", "2a", -0.0082, 0, 0.3758], ["C", "2a", 0.0128, 0.5546, 0.1697], ["C", "2a", 0.0106, 0.8478, 0.9255], ["C", "2a", 0.0505, 0.4396, 0.8595], ["C", "2a", 0.0368, 0.1327, 0.3737], ["C", "2a", 0.1086, 0.1376, 0.7505], ["C", "2a", 0.1304, 0.9354, 0.8391], ["C", "2a", 0.3043, 0.8289, 0.1443], ["C", "2a", 0.3012, 0.8711, 0.2685], ["C", "2a", 0.331, 0.1621, 0.3909], ["C", "2a", 0.3796, 0.2881, 0.3974], ["H", "2a", -0.0048, 0.0934, 0.9288], ["H", "2a", 0.0494, 0.6716, 0.5451], ["H", "2a", 0.0658, 0.669, 0.719], ["H", "2a", 0.0845, 0.7594, 0.9106], ["H", "2a", 0.0988, 0.9602, 0.4652], ["H", "2a", 0.1191, 0.8973, 0.7404], ["H", "2a", 0.2034, 0.3453, 0.0967], ["H", "2a", 0.2163, 0.4807, 0.6273], ["H", "2a", 0.2192, 0.5438, 0.2136], ["H", "2a", 0.2311, 0.4884, 0.8925], ["H", "2a", 0.338, 0.9488, 0.8778], ["H", "2a", 0.4164, 0.1289, 0.3057], ["H", "2a", 0.4323, 0.1222, 0.4822], ["H", "2a", 0.4363, 0.7698, 0.1035], ["H", "2a", 0.4316, 0.8555, 0.3592], ["N", "2a", 0.0828, 0.8722, 0.0668], ["N", "2a", 0.0796, 0.9397, 0.2637], ["N", "2a", 0.2077, 0.2017, 0.6853], ["N", "2a", 0.4176, 0.3888, 0.4025], ["Cl", "2a", 0.4725, 0.1365, 0.075]], "relaxed_in": "r²SCAN+rVV10", "starting_structure": "a measured one from the Crystallography Open Database"}, "ground_state": {"method": "r²SCAN+rVV10", "program": "dft", "energy_above_hull_meV_per_atom": 210, "band_gap_eV": 4.42, "magnetic_order": "none"}, "notes_on_the_results": {"notes": ["The valence bands are as high at the zone-boundary point k = (0.5, 0, −0.5), to within 0.01 eV.", "The gap with spin–orbit coupling is HSE06's, less the 0.02 eV that the coupling takes from the gap in r²SCAN on this structure.", "The remaining notes are on the crystal's structure and ground state.", "Its volume ends 7% smaller than in the measured structure from which it began. The calculation leaves out thermal and zero-point expansion."]}, "run_times": {"this_property": ["HSE06 single point with band energies (62 atoms, 12 k-points, bands at 6 k-points): 40 s on 16 vCPUs (AMD EPYC).", "r²SCAN single point, 2 runs (62 atoms): 13 s (72 k-points) and 20 s (20 k-points) on 16 vCPUs.", "r²SCAN single point with band energies, 2 runs (62 atoms, 20 k-points): 29 s (bands at 11 k-points) and 32 s (bands at 55 k-points) on 16 vCPUs (Intel Xeon).", "r²SCAN+SOC single point with band energies (62 atoms, 20 k-points, with a search for the band edges over many further k-points): 86 s on 16 vCPUs (AMD EPYC).", "Together these used 59 vCPU-minutes.", "Of these, the runs added for a study of the band edges with spin–orbit coupling (methods run: r²SCAN, r²SCAN+SOC) used 48 vCPU-minutes.", "A calculation may also rest on runs that weren't added for it."]}}